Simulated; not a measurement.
{"material": "amorphous Ta₈₇Zr₁₃ oxide", "nominal_atomic_percent": {"O": 70.89, "Ta": 25.33, "Zr": 3.78}, "how_its_cells_were_made": "The learned potential PET-MAD-S 1.6 cooled 6 melts of about 102 atoms (starting temperature 4200 to 4400 K) at 91 to 97 K/ps, with its pressure corrected to DFT's, to 45% of their starting temperature, and then to 300 K in a few ps. VASP, in r²SCAN+rVV10 without spin, then relaxed each glass's atoms and volume at 0 K. Springs kept the hot anions from pairing. So fast a quench leaves more disorder than a real glass has, and the composition may really crystallise or unmix.", "cell": "Number 2 of 6. One cell's values scatter about the glass's.", "atoms_in_the_cell": {"O": 73, "Ta": 26, "Zr": 4}, "structure": {"method": "A learned potential's quench, last relaxed in r²SCAN+rVV10 by our DFT code.", "cubic_cell_side_angstrom": 11.252, "positions_angstrom": {"O": [[5.72, 1.37, 10.35], [0.06, 8.63, 7.66], [6.68, 5.17, 5.65], [5.71, 3.22, 2.97], [4.32, 2.28, 0.96], [9.55, 7.05, 1.38], [2.68, 3.05, 7.45], [0.59, 2.3, 1.41], [8.42, 9.31, 1.17], [6.02, 7.9, 10.78], [4.2, 1.62, 5.57], [2.97, 3.23, 3.57], [4.93, 0.27, 7.98], [10.85, 0.08, 6.6], [3.61, 7.24, 0.32], [3.7, 3.76, 9.77], [8.52, 8.3, 10.13], [10.41, 11.13, 0.61], [6.75, 0.7, 5.03], [2.45, 4.37, 1.19], [4.68, 10.41, 10.4], [1.19, 4.1, 5.47], [7.92, 4.83, 2.5], [2.8, 1.07, 9.72], [8.51, 4.94, 8.43], [0.17, 5.14, 2.71], [1.99, 6.58, 4.49], [4.35, 5.72, 2.88], [10.02, 4.19, 0.08], [7.84, 3.11, 4.46], [7.85, 5.72, 10.87], [0.88, 11.25, 3.19], [1.22, 3.96, 10.31], [5.78, 9.7, 1.44], [5.63, 9.76, 5.94], [6.53, 3.81, 9.32], [1.54, 1.6, 5.28], [9.16, 2.35, 9.41], [6.71, 9.56, 8.56], [10.71, 7.32, 3.97], [3.03, 10.72, 1.38], [0.9, 6.2, 0.58], [6.54, 7.13, 1.87], [1.05, 8.66, 2.16], [6.45, 3.08, 6.96], [4.9, 4.77, 0.52], [5.16, 7.41, 5.18], [7.01, 9.45, 3.9], [7.27, 3.21, 0.3], [10.94, 8.6, 10.7], [11.11, 6.5, 6.35], [9.42, 2.3, 6.56], [3.75, 8.45, 2.88], [7.79, 7.09, 4.37], [6.81, 7.35, 7.33], [9.3, 11.01, 3.1], [4.09, 8.77, 8.36], [7.78, 11.02, 10.49], [2.34, 10.89, 7.29], [7.84, 0.73, 7.73], [9.53, 2.22, 2.46], [9.99, 10.79, 9.06], [9.72, 4.87, 4.9], [4.83, 0.16, 3.12], [5.19, 6.09, 8.76], [8.83, 8.8, 6.02], [1.98, 9.66, 9.7], [3.87, 4.75, 5.62], [1.86, 6.69, 9.39], [0.64, 9.38, 5.06], [0.4, 1.94, 8.54], [2.97, 10.46, 4.67], [6.92, 0.81, 1.79]], "Ta": [[9.37, 9.96, 10.62], [7.99, 5.21, 4.31], [0.01, 7.07, 2.03], [3.83, 6.28, 4.57], [10.61, 8.27, 5.87], [10.73, 0.8, 2.17], [7.64, 10.41, 2.48], [0.46, 4.09, 0.92], [6.89, 8.33, 5.57], [2.36, 9.89, 2.86], [2.85, 3.0, 5.5], [4.93, 0.01, 4.92], [1.28, 11.09, 5.8], [5.65, 7.94, 8.88], [2.06, 2.65, 9.13], [7.86, 7.33, 0.4], [9.99, 1.2, 8.01], [8.48, 3.97, 10.09], [5.35, 3.25, 10.67], [0.87, 8.26, 9.33], [7.6, 2.07, 6.02], [6.59, 0.09, 8.99], [0.26, 5.5, 4.78], [4.15, 3.82, 2.23], [3.5, 10.62, 8.91], [4.96, 7.98, 1.43]], "Zr": [[6.65, 5.1, 7.64], [7.62, 2.83, 2.3], [2.89, 5.56, 10.8], [4.93, 0.28, 0.9]]}}, "density": {"method": "The volume that VASP's r²SCAN+rVV10 gave after the learned potential's quench.", "known_error": "It was 4% from the measured density (root mean square) in 45 oxide glasses and dense films.", "g_per_cm3": 7.27}, "thermal_conductivity": {"method": "Calculated by the harmonic theory of Allen and Feldman, in r²SCAN+rVV10 without spin, by our plane-wave PAW DFT code. That relaxed the cell's atoms again at its volume, to 0.003 eV/Å, and found its force constants by perturbation theory, at 500 eV and Γ. They were interpolated to 4×4×4 wavevectors, with the long-ranged forces of the Born charges. A mode's diffusivity sums its couplings to the others by the heat flux, and we gave that sum's delta function a Gaussian's standard deviation of 1.1 meV, which is four spacings of the lower half of the modes. The modes have Bose–Einstein statistics, and the structure is frozen at every temperature. Anharmonicity, the long free paths of sound waves, any electrons' heat and a film's interfaces are left out.", "known_error": "It usually reads low, and it failed its check on films. For about 55 bulk oxide glasses at room temperature, it gave a median 0.8 of the measured value, and 0.65 to 1.1 for eight in ten. About a quarter of those were measured as diffusivities, which we multiplied by our own heat capacities. For 19 oxide and nitride films the median was 0.8 too, but that range was 0.5 to 1.6, and it predicted the changes between one laboratory's films no better than assuming none. In–Zn and In–Ga–Zn oxides read 0.45 to 0.75, and no oxide of Hf or Zr could be checked. Other temperatures are nearly unchecked, and the cold values can be much lower still, as Si₃N₄'s was at 100 K.", "cautions": ["Some of these results are doubtful; see the notes after them."], "at_300_k_w_per_m_k": 0.701, "along_x_y_and_z_at_300_k_w_per_m_k": [0.775, 0.699, 0.629], "by_temperature_w_per_m_k": {"100 K": 0.371, "150 K": 0.497, "200 K": 0.586, "250 K": 0.652, "300 K": 0.701, "400 K": 0.766, "500 K": 0.804, "600 K": 0.828}, "notes_on_the_results": {"cautions": ["In this cell, some interpolated modes away from Γ are imaginary, and are left out."]}}, "dielectric_response": {"method": "Perturbation theory in r²SCAN+rVV10 by our DFT code, on a shifted 2×2×2 mesh, with the ions' part from the harmonic modes at Γ. One soft mode can dominate that part in a cell.", "known_error": "These weren't themselves checked against measurements. In 356 oxide cells both constants were a median 2% above those of a method in VASP, whose static constant erred by about 25% against measured oxides. That one was 1.6 to 1.8 times too high for five of nine films with much La or Zr, and only 0.4 to 0.6 of the four highest measured constants, those of Nb₂O₅, SrTa₂O₆, LaLuO₃ and a bismuth borate.", "electronic_dielectric_constant": 4.34, "static_dielectric_constant": 20.4, "mean_born_charges_e": {"O": -2.55, "Ta": 6.29, "Zr": 5.6}}, "run_times": ["r²SCAN+rVV10 relaxation, perturbation theory with a field and Allen–Feldman sums in our DFT code (103 atoms): 670 s on 16 vCPUs (AMD EPYC)."]}